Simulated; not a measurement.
{"formula": "LaAlGe2", "space_group": "Cmcm", "property": "relaxed structure and formation energy", "method": {"name": "r²SCAN", "program": "dft", "known_error": "On alloys and other crystals with few anions or none in our tests, it missed measured formation enthalpies by 0.05 eV per atom and volumes by 1.5% on average. Its competing phases and elements may have used any of our builds. Put on one zero, their energies agreed within 0.13 meV per atom in nine of ten, but about one magnetic run in fifty ended in another state."}, "notes": ["A learned potential took the relaxation's first steps, and DFT finished it. No distortion of lower symmetry was looked for, except any that an order of spins or orbitals brings, so the crystal may be unstable against one.", "The hull is built from a list of measured and predicted phases of these elements, in the same method. Most of those were relaxed by a learned potential and then loosely by DFT, which in a few left the potential's cell as it was.", "The states at the Fermi level are averaged over about 0.1 eV.", "A label such as Ge1 counts that element's sites, in the structure's order.", "The formation energy is relative to double hcp La, fcc Al and diamond Ge."], "values": {"formation_energy_eV_per_atom": -0.558, "energy_above_hull_meV_per_atom": 71, "cohesive_energy_eV_per_atom": 4.38, "band_gap_eV": 0.0, "states_at_fermi_level_per_eV_per_atom": 0.36, "unenhanced_sommerfeld_coefficient_mJ_per_K2_per_mol_of_atoms": 0.84, "density_g_per_cm3": 5.74, "volume_Å3_per_atom": 22.51, "magnetic_order": "none", "dimensions_of_bonding": 3, "is_polar": false, "nearest_neighbours_Å": {"Al–Ge": 2.49, "La–Ge": 3.19}, "neighbours": {"La": "10 Ge at 3.19 to 3.53 Å and 5 Al (1 at 3.49 and 4 at 3.56 Å)", "Al": "5 Ge (1 at 2.49, 2 at 2.57 and 2 at 2.61 Å) and 5 La (1 at 3.49 and 4 at 3.56 Å)", "Ge1": "1 Al at 2.49 Å, 2 Ge at 2.61 Å and 6 La (2 at 3.19 and 4 at 3.53 Å)", "Ge2": "4 Al (2 at 2.57 and 2 at 2.61 Å), 4 La (2 at 3.26 and 2 at 3.43 Å) and 4 Ge at 3.32 Å"}, "shortest_distances_of_other_pairs_Å": {"Al–Al": 3.98}, "lowest_mixture_of_other_formulas": [{"formula": "LaAl2Ge2", "space_group": "P-3m1", "share_of_atoms": 0.625, "formation_energy_eV_per_atom": -0.549, "structure_is_from": "the Materials Project"}, {"formula": "La6Ge11", "space_group": "P2_1/c", "share_of_atoms": 0.354, "formation_energy_eV_per_atom": -0.808, "structure_is_from": "the Materials Project"}, {"formula": "Ge", "share_of_atoms": 0.021}], "energy_above_that_mixture_meV_per_atom": 71}, "structure": {"cell": {"a": 4.579, "b": 16.392, "c": 4.799}, "sites": [["La", "4c", 0, 0.1042, 0.25], ["Al", "4c", 0, 0.3172, 0.25], ["Ge", "4c", 0, 0.4691, 0.25], ["Ge", "4c", 0, 0.7461, 0.25]], "relaxed_in": "r²SCAN", "before_relaxation": {"source": "a calculated one from the Alexandria database", "space_group": "Cmcm", "cell": {"a": 4.579, "b": 16.614, "c": 4.776}, "sites": [["La", "4c", 0, 0.1039, 0.25], ["Al", "4c", 0, 0.3185, 0.25], ["Ge", "4c", 0, 0.4688, 0.25], ["Ge", "4c", 0, 0.747, 0.25]]}}, "notes_on_the_results": {"notes": ["Another structure of this formula, one built by analogy with a form of LaAlSi₂, in space group P-3m1, lies 66 meV per atom below the crystal. That structure has a formation energy of −0.624 eV per atom and 23.1 Å³ per atom, and is listed with 8 atoms in its primitive cell. On its own mesh of k-points, that structure's gap is zero in r²SCAN.", "No moments survive from a start with parallel spins."]}, "run_times": {"relaxation_and_ground_state": ["The learned potential PET-MAD, first guess at the structure, which DFT may not use (8 atoms): 11 s on 4 vCPUs (Intel Xeon).", "r²SCAN single point, 4 runs (8 atoms): from 11 s (216 k-points, light settings) to 23 s (450 k-points) on 4 vCPUs (Intel Xeon), summing to 59 s.", "r²SCAN relaxation, 2 runs (8 atoms, 6 steps): 10 s (216 k-points) and 12 s (450 k-points) on 16 vCPUs (Intel Xeon).", "r²SCAN single point with band energies (8 atoms, 280 k-points, bands at 220 k-points): 7 s on 16 vCPUs (Intel Xeon).", "Together these used 12 vCPU-minutes."]}}